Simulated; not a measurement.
{"formula": "Ho2NiB4O10", "space_group": "P2_1/c", "property": "band gap", "method": {"name": "HSE06, without phonons or spin–orbit coupling", "program": "our DFT code", "known_error": "In our tests on 44 magnetic insulators of 3d metals, HSE06 missed the measured gap, mostly an edge of absorption, by 0.7 eV on average, and was usually too wide."}, "notes": ["The least direct gap is taken within one spin.", "HSE06's band edges were sought on its k-mesh, at points where the ground state's bands lie at or near their edges, and where its own levels pointed to a narrower gap. So a place that symmetry doesn't fix is usually taken from those bands, and is only rough.", "Real 4f levels can lie within the gap, and absorb light below it.", "Excitations within a partly filled d shell can absorb light far below this gap.", "Coordinates of k are in the reciprocal axes of the conventional cell.", "The remaining notes are on the crystal's structure and ground state.", "Ho is calculated as trivalent, with its 4f electrons held in the core, so their moment and levels are left out. Its PAW file is pslibrary's, regenerated with an added f projector that was set by agreement with VASP.", "r²SCAN+U can choose the wrong magnetic order, or give one to a crystal that really has none."], "caution": "The crystal's structure or ground state is in some doubt; see the notes after the results.", "values": {"band_gap_eV": 5.26, "gap_type": "between opposite spins", "valence_top_at": "zone-boundary point k = (0.5, 0, 0)", "conduction_bottom_at": "Γ", "least_direct_gap_eV": 5.68, "least_direct_gap_at": "near k = (0.29, 0, 0.28)", "sizes_of_the_largest_moments_within_atomic_spheres_μB": {"Ni": 1.69}}, "structure": {"cell": {"a": 4.499, "b": 7.205, "c": 9.343, "beta": 91.28}, "sites": [["Ho", "4e", 0.0039, 0.1014, 0.6654], ["Ni", "2a", 0, 0, 0], ["B", "4e", 0.4633, 0.0961, 0.161], ["B", "4e", 0.472, 0.7349, 0.0849], ["O", "4e", 0.2231, 0.5965, 0.3334], ["O", "4e", 0.2502, 0.6079, 0.0392], ["O", "4e", 0.3217, 0.5925, 0.6427], ["O", "4e", 0.3259, 0.1702, 0.295], ["O", "4e", 0.3319, 0.2068, 0.0373]], "relaxed_in": "r²SCAN+U (U = 2.4 eV on Ni)", "starting_structure": "a measured one from the Crystallography Open Database"}, "ground_state": {"method": "r²SCAN+U", "program": "our DFT code", "energy_above_hull_meV_per_atom": 0, "band_gap_eV": 3.94, "magnetic_order_without_4f_moments": "ferromagnetic", "kind_of_order_is_decided_in_this_method": false}, "notes_on_the_results": {"notes": ["The valence top is in the majority spin, and the conduction bottom in the other.", "The remaining notes are on the crystal's structure and ground state.", "The magnetic order is undecided, since the lowest states are too close to rank with confidence.", "The gap depends on the order: in r²SCAN+U and on the same k-points, another state, with opposed spins and no net moment, has a gap that is 0.09 eV wider."]}, "run_times": {"this_property": ["Our DFT code, HSE06 single point with band energies (34 atoms, 24 k-points, bands at 6 k-points, spin-polarised): 14 min on 16 vCPUs (Intel Xeon)."]}}